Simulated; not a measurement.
{"formula": "Mn3O2F4", "space_group": "C2", "property": "refractive index and optical absorption", "method": {"name": "r²SCAN+U by independent particles, moved to HSE06's gap, without excitons, local fields, phonons or spin–orbit coupling", "program": "dft", "known_error": "We have no test on magnets, and in our tests on 54 other crystals with direct gaps over 1.2 eV, it missed the refractive index measured below the gap by 3% on average."}, "notes": ["HSE06 can hold up moments and open a false gap in a compound that is really a metal, as many with one d electron or a mixed valence are.", "The onsets share the error of HSE06's gap. In our tests on 44 magnetic insulators of 3d metals, HSE06 missed the measured gap, mostly an edge of absorption, by 0.7 eV on average, and was usually too wide.", "Coordinates of k are in the reciprocal axes of the conventional cell.", "The remaining notes are on the crystal's structure and ground state.", "In our tests on five chlorides and bromides, the gap in r²SCAN with a U was up to 1.5 eV too narrow. We have tested no fluoride, whose gap may be several eV too narrow.", "r²SCAN+U can choose the wrong magnetic order, or give one to a crystal that really has none."], "caution": "Some of these results are doubtful; see the notes after them.", "structure": {"cell": {"a": 6.579, "b": 6.572, "c": 9.642, "beta": 91.41}, "sites": [["Mn", "2a", 0, 0.0016, 0], ["Mn", "2b", 0, 0.5, 0.5], ["Mn", "4c", 0.0061, 0.9645, 0.6756], ["Mn", "4c", 0.03, 0.5034, 0.1742], ["O", "4c", 0.0135, 0.6783, 0.329], ["O", "4c", 0.1823, 0.9879, 0.8323], ["F", "2a", 0, 0.3159, 0], ["F", "2a", 0, 0.6953, 0], ["F", "4c", 0.0075, 0.265, 0.3398], ["F", "4c", 0.1875, 0.9677, 0.4863], ["F", "4c", 0.2277, 0.9922, 0.1638]], "relaxed_in": "r²SCAN+U (U = 1.7 eV on Mn)", "starting_structure": "a calculated one from the Materials Project"}, "values": {"refractive_index_at_long_wavelengths": 2.69, "electronic_permittivity": 7.24, "refractive_index_at_589_nm": 2.02, "refractive_index_at_589_nm_by_polarisation": {"at 41° from c": 1.06, "along b": 2.49, "at 42° from a": 2.42}, "birefringence_at_long_wavelengths": 0.848, "birefringence_at_589_nm": 1.43, "abbe_number": null, "onset_of_direct_absorption_at_1_per_μm_eV": 1.05, "onset_above_band_gap_eV": 0.09, "onset_of_direct_absorption_at_10_per_μm_eV": 1.13, "direct_absorption_at_589_nm_per_μm": 28, "efficiency_of_an_ideal_solar_cell_0.5_μm_thick_by_direct_absorption_percent": 28.3}, "ground_state": {"method": "r²SCAN+U", "program": "dft", "energy_above_hull_meV_per_atom": 39, "magnetic_order": "ferromagnetic"}, "notes_on_the_results": {"notes": ["Every transition is moved up by 0.78 eV, which makes the least direct gap 1.05 eV, as in HSE06. The band gap in HSE06 is 0.97 eV, and without phonons nothing is absorbed between the two.", "The transition across r²SCAN+U's least direct gap, at the zone-boundary point k = (0, 0, 0.5), is weak: its Kane energy 2|p|²/m is 0.30 eV, as a mean over polarisations. No transition at that point up to 3.0 eV higher has a mean Kane energy of 1 eV. But absorption is strong just above that gap, so the transition across the least direct gap doesn't describe the edge.", "Some polarisation reaches 1 per μm at 1.05 eV, and at 1.21 eV all of them do, a spread of 0.16 eV. The first polarisation lies at 27° from c and the last at 28° from a, 89° apart.", "Up to 8 eV, the mean ε₂, smoothed by 0.1 eV, has peaks of 13 at 1.4 eV, 1.5 at 4.9 eV and 2.1 at 6.8 eV.", "Light of 589 nm lies above the direct gap, so the index there is the real part of a complex one, which we haven't tested and which can change fast with the wavelength. The mean index doesn't rise from 656 nm to 486, where it is 2.03 and 1.72, so it has no Abbe number.", "Sunlight (AM1.5G) offers 50.2 mA/cm² above the band gap of 0.97 eV, of which a film 500 nm thick on a mirror, with no reflection at its front, absorbs 45.6 by direct transitions. With only the radiative loss of a perfect absorber with that gap, a film's efficiency would be 28.3%. That is as uncertain as the absorption near the edge.", "The shift exceeds the gap that it corrects, so the strength of the absorption near the edge is uncertain. Where that absorption is strong, the index is uncertain too, even at long wavelengths. In a magnet one shift for all transitions is crude, and those within an ion's own shell, which colour many such crystals, are missing.", "The remaining notes are on the crystal's structure and ground state.", "Another structure of this formula, one from the Materials Project in space group P4_2/mnm, lies 9 meV per atom below the crystal."]}, "run_times": {"this_property": ["HSE06 single point with band energies, 2 runs (18 atoms, 48 k-points, bands at 8 k-points, spin-polarised): 71 s to 2.0 min each on 16 vCPUs (AMD EPYC).", "PBEsol+U single point, 2 runs (18 atoms, 16 k-points, spin-polarised): 10 to 11 s each on 4 vCPUs (AMD EPYC).", "PBEsol+U search for the lowest filling of the orbitals (18 atoms, 16 k-points, spin-polarised, light settings): 39 s on 4 vCPUs (Intel Xeon).", "r²SCAN+U single point with independent-particle optics (18 atoms, 192 k-points, 48-point k-mesh for the optics, 177 bands, k·p interpolation between the k-points, spin-polarised): 59 s on 16 vCPUs (AMD EPYC).", "r²SCAN+U single point with independent-particle optics (18 atoms, 192 k-points, 1 k-point for the optics, 51 empty bands, spin-polarised): 66 s on 16 vCPUs (AMD EPYC).", "Together these used 88 vCPU-minutes."]}}